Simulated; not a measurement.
{"formula": "V2O5", "space_group": "Pnma", "property": "orbital make-up of the electronic states", "method": {"name": "r²SCAN, with Löwdin's projections of the states", "program": "our DFT code", "known_error": "In our tests on 61 crystals, our DFT code and VASP agreed within 0.05 eV on a centre and 1 point on a share nine times in ten, but another choice of orbitals often changes a share by 10 to 60% of itself, and typically moves a centre by 0.1 eV, or by 0.3 for an early metal's d and 0.7 for a metal's p."}, "notes": ["Our DFT code projects the states on free atoms' orbitals, made orthogonal by Löwdin's method, and our own script averages over energy, so counts and shares are approximate.", "A shell's centre is the mean energy of the middle 80% of its filled states, over all its element's atoms, and its marks are the means around their 10% and 90% points. Its count includes its share of the bonds, so a formally empty shell has one too.", "What a shell has below the lowest energy that is counted, as in the 2s bands of N, O and F, is left out, so its count can be short.", "Energies are from the valence-band top, and states are counted down to −12 eV. A shell may have gaps between its marks, so its centre is a mean and needn't be a level. Weight in a distant band can pull a mark far out, and the centre too.", "The shares of the highest filled and the lowest empty state are means over any states that are degenerate with them. Those within 0.3 eV can differ, since a flatter band nearby can outweigh that state.", "The rest of the states lies in shells that aren't named, such as most elements' outer s, or in no orbital, as between the atoms. Most metals' empty p shells aren't projected on, so their neighbours' counts and shares take in part of that weight.", "The remaining notes are on the crystal's structure and ground state.", "A crystal with this formula and space group has been made, but this one began from another, predicted structure, and needn't have the same arrangement of atoms.", "The gap in r²SCAN is typically 20 to 30% too narrow, by our tests."], "caution": "The crystal's structure or ground state is in some doubt; see the notes after the results.", "structure": {"cell": {"a": 7.952, "b": 6.455, "c": 7.514}, "sites": [["V", "4c", 0.1193, 0.25, 0.1185], ["V", "4c", 0.3257, 0.25, 0.7349], ["O", "4c", 0.1394, 0.25, 0.6637], ["O", "4c", 0.2889, 0.25, 0.9782], ["O", "4c", 0.4464, 0.25, 0.5112], ["O", "8d", 0.1229, 0.0314, 0.2475]], "relaxed_in": "r²SCAN", "starting_structure": "a calculated one from the Materials Project"}, "values": {"filled_shells": {"V 3d": {"electrons_per_atom": 2.9, "centre_eV": -3.47, "lower_mark_eV": -4.6, "upper_mark_eV": -1.7}, "O 2p": {"electrons_per_atom": 4.7, "centre_eV": -2.44, "lower_mark_eV": -4.4, "upper_mark_eV": -0.6}}, "shares_within_0.3_eV_of_the_valence_band_top_percent": {"O 2p": 97, "V 3d": 2, "the rest": 1}, "shares_within_0.3_eV_of_the_conduction_band_bottom_percent": {"V 3d": 85, "O 2p": 13, "the rest": 2}, "shares_of_the_highest_filled_state_percent": {"O 2p": 98, "V 3d": 1, "the rest": 1}, "shares_of_the_lowest_empty_state_percent": {"V 3d": 89, "O 2p": 9, "the rest": 1}}, "ground_state": {"method": "r²SCAN", "program": "our DFT code", "energy_above_hull_meV_per_atom": 19, "magnetic_order": "none"}, "notes_on_the_results": {"notes": ["The remaining notes are on the crystal's structure and ground state.", "The crystal lies 19 meV per atom above another structure of this formula, one from our own calculations in space group P4/n.", "Another structure of this formula, a measured one (COD 2020756) in space group Pmmn, lies 7 meV per atom below the crystal."]}, "run_times": {"this_property": ["Our DFT code, r²SCAN single point with density of states (28 atoms, 4×4×4 k-mesh, 504-point k-mesh for the density of states): 49 s on 16 vCPUs (AMD EPYC)."]}}